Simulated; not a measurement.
{"formula": "YAgSeS", "space_group": "P2_1", "property": "relaxed structure and formation energy", "method": {"name": "r²SCAN", "program": "dft", "known_error": "On compounds other than oxides and halides in our tests, it missed measured formation enthalpies by 0.06 eV per atom and volumes by 1.6% on average. Its competing phases and elements may have used one too. Put on one zero, their energies agreed within 0.13 meV per atom in nine of ten, but about one magnetic run in fifty ended in another state."}, "notes": ["A learned potential took the relaxation's first steps, and DFT finished it. No distortion of lower symmetry was looked for, except any that an order of spins or orbitals brings, so the crystal may be unstable against one.", "The hull is built from a list of measured and predicted phases of these elements, in the same method. Most of those were relaxed by a learned potential and then loosely by DFT, which in a few left the potential's cell as it was.", "In our tests the cohesive energies of 22 transition metals missed by 0.4 eV per atom on average, and a compound carries its elements' errors in proportion.", "The formation energy is relative to fcc Ag, hcp Y (ferromagnetic in r²SCAN, unlike the real metal; the moments lower that metal by about 40 meV per Y atom), trigonal Se and orthorhombic S₈.", "Our list of phases has no other structure of this formula, so none was compared.", "r²SCAN puts Cu's and Ag's filled d levels too high, so such a compound's gap is typically 0.6 to 1.1 eV too narrow, and can close."], "values": {"formation_energy_eV_per_atom": -1.495, "energy_above_hull_meV_per_atom": 20, "cohesive_energy_eV_per_atom": 4.61, "band_gap_eV": 1.43, "gap_is_direct": true, "least_direct_gap_eV": 1.43, "density_g_per_cm3": 5.5, "volume_Å3_per_atom": 23.25, "magnetic_order": "none", "dimensions_of_bonding": 3, "is_polar": true, "nearest_neighbours_Å": {"Ag–S": 2.62, "Ag–Se": 2.68, "Y–S": 2.75}, "neighbours": {"Ag": "2 S at 2.62 and 2.63 Å, 2 Se at 2.68 Å and 4 Y at 3.38 to 3.56 Å", "Y": "3 S (1 at 2.75, 1 at 2.77 and 1 at 2.79 Å), 3 Se (1 at 2.87, 1 at 2.88 and 1 at 2.89 Å) and 4 Ag at 3.38 to 3.56 Å [YS₃Se₃ octahedron, angles 84 to 98°]", "Se": "2 Ag at 2.68 Å and 3 Y (1 at 2.87, 1 at 2.88 and 1 at 2.89 Å)", "S": "2 Ag at 2.62 and 2.63 Å and 3 Y (1 at 2.75, 1 at 2.77 and 1 at 2.79 Å)"}, "lowest_mixture_of_other_formulas": [{"formula": "Y2S3", "space_group": "Ia-3", "share_of_atoms": 0.417, "formation_energy_eV_per_atom": -2.408, "structure_is_by_analogy": true}, {"formula": "YAgSe2", "space_group": "P-42_1m", "share_of_atoms": 0.333, "formation_energy_eV_per_atom": -1.434, "structure_is_by_analogy": true}, {"formula": "Ag2Se", "space_group": "P2_12_12_1", "share_of_atoms": 0.25, "formation_energy_eV_per_atom": -0.132, "structure_is_from": "the Materials Project"}], "energy_above_that_mixture_meV_per_atom": 20}, "structure": {"cell": {"a": 4.185, "b": 6.666, "c": 6.667, "beta": 91.06}, "sites": [["Ag", "2a", 0.0009, 0, 0.2519], ["Y", "2a", 0.2267, 0.4922, 0.2648], ["Se", "2a", 0.2782, 0.1967, 0.9499], ["S", "2a", 0.261, 0.7945, 0.5489]], "relaxed_in": "r²SCAN", "before_relaxation": {"source": "a calculated one from the Open Quantum Materials Database", "space_group": "P2_1", "cell": {"a": 4.226, "b": 6.669, "c": 6.669, "beta": 91.14}, "sites": [["Ag", "2a", 0.0007, 0, 0.251], ["Y", "2a", 0.2142, 0.4939, 0.2652], ["Se", "2a", 0.2863, 0.1982, 0.9512], ["S", "2a", 0.2671, 0.7955, 0.5491]]}}, "notes_on_the_results": {"notes": ["Through its 2 Se and 2 S, Ag shares edges with 4 Y, and corners with 4 Ag (Ag–S/Se–Ag 124 to 127°) and 4 Y. Through its 3 Se and 3 S, Y shares edges with 4 Ag and 2 Y, and corners with 4 Ag and 8 Y (Y–S/Se–Y 128 to 138°).", "The Y₂S₃ in the mixture lies 9 meV per atom below a measured form, which is in space group P2_1/m (COD 4030479).", "No moments survive from a start with parallel spins.", "The band gap is direct, at Γ."]}, "run_times": {"relaxation_and_ground_state": ["The learned potential PET-MAD, first guess at the structure, which DFT may not use (8 atoms): 12 s on 4 vCPUs (Intel Xeon).", "r²SCAN single point, 2 runs (8 atoms): 17 s (54 k-points, spin-polarised) and 17 s (192 k-points) on 4 vCPUs (AMD EPYC).", "r²SCAN relaxation (8 atoms, 54 k-points, 4 steps): 16 s on 4 vCPUs (AMD EPYC).", "r²SCAN single point with band energies, 2 runs (8 atoms, 54 k-points): 16 s (bands at 20 k-points) and 32 s (bands at 129 k-points) on 4 vCPUs (AMD EPYC).", "Together these used 7.3 vCPU-minutes."]}}